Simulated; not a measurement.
{"series": "On surfaces of HfO₂ that end in a halide, a metal atom takes 3 H in exchange for the surface's halide", "what_changes": "the face or the site", "about": "These values are gathered from the members' own records, and the series may have further members that aren't given here. A pair of members is compared in the methods that have both. The methods disagree on it if two put it in opposite orders, each by more than any stated margin, and it's otherwise too close to tell if one is within that margin. Signs are counted likewise. A percentage is null where the mean size is within the margin. Agreement between methods doesn't show that they're right.", "quantities": [{"quantity": "the energy to take up the last ligand from its acid, in eV", "methods_and_checks": ["A model of a step in thermal atomic layer etching. Materials and reagents are varied systematically, so this pair needn't be a known or workable etch. Each value is the energy of its equation's right side less the left, so a large positive one is a very unfavourable step. What isn't in square brackets is a gas. Each gas is the one written molecule, though some would condense or form dimers, as those of Al and Ga do strongly. Plane-wave PAW DFT, with no zero-point terms. Learned potentials proposed the structures, r²SCAN+rVV10 converged them, and any other method is a single point on those. RPBE has no dispersion term, so can put a state that dispersion binds, as it does a large adsorbed molecule, far too high. This sort missed our check against the temperatures at which chlorosilanes and TiCl₄ begin to etch fluoride powders, which tests only an order. Over 17 cases, the energy of an atom's whole removal from one flat face in r²SCAN+rVV10 put 28 of 38 like pairs (74%) in the measured order, where the mark was 75% and chance gives 50%. Those cases rest on seven slabs, and no other ligand or sort of surface was tested. With two or more ligands on the atom, one search alone can miss a far lower form. "], "members": [{"member": "amorphous HfO₂ with 6.7 F per nm²", "note": "[Hf with 2 H] + H₂ → [Hf with 3 H] + HF. It starts from a rebuilt surface, 0.21 eV below the prepared one in r²SCAN+rVV10, in which the Hf atom has 5 F and 1 O as neighbours. An O and an F beside that atom have traded sites. With 2 H, a form with a ligand on a neighbouring atom may lie lower. With 2 H, 1 H lies under the surface, and no way there was calculated. So that state's energy isn't that of binding on top. With 3 H, a form with a ligand on a neighbouring atom may lie lower. The whole face can rebuild to a lower form. Its own record lists a doubt.", "r²SCAN+rVV10": 2.07, "HSE06-D3(BJ)": 1.81, "rev-vdW-DF2": 1.95, "RPBE": 1.75, "ωB97M-V": 1.98}, {"member": "chlorinated monoclinic HfO₂(-111), with 9.2 Cl per nm²", "note": "[Hf with 2 H] + H₂ → [Hf with 3 H] + HCl. It starts from a rebuilt surface, 0.76 eV below the prepared one in r²SCAN+rVV10, in which the Hf atom has already come out onto the surface, 3.2 Å from its site, and has 5 Cl and 1 O as neighbours. Some O and Cl have also changed sites. With 2 H, a form with a ligand on a neighbouring atom may lie lower. With 2 H, 1 H lies under the surface, and no way there was calculated. So that state's energy isn't that of binding on top. With 2 H, 1 of the surface's own O has changed site. That state's energy includes this, on which the methods can differ much. With 2 H, the Hf atom has sunk back towards the slab, which undoes part of the rebuilding. With 3 H, a form with a ligand on a neighbouring atom may lie lower. With 3 H, 3 H lie under the surface, and no way there was calculated. So that state's energy isn't that of binding on top. With 3 H, 1 of the surface's own O has changed site. That state's energy includes this, on which the methods can differ much. With 3 H, the Hf atom has sunk back towards the slab, which undoes part of the rebuilding. Its own record lists a doubt.", "r²SCAN+rVV10": 0.85, "HSE06-D3(BJ)": 0.79, "rev-vdW-DF2": 0.73, "RPBE": 0.03, "ωB97M-V": 0.78}, {"member": "fluorinated monoclinic HfO₂(-111), with 18.3 F per nm²", "note": "[Hf with 2 H] + H₂ → [Hf with 3 H] + HF. It starts from a rebuilt surface, 1.19 eV below the prepared one in r²SCAN+rVV10, in which the Hf atom has already come out onto the surface, 6.3 Å from its site, and has 6 F as neighbours. An O and an F have also traded sites 8 Å from that atom, which gives 0.2 eV of that gain. With 2 H, a form with a ligand on a neighbouring atom may lie lower. With 2 H, 1 of the surface's own O has changed site. That state's energy includes this, on which the methods can differ much. With 2 H, the Hf atom has sunk back towards the slab, which undoes part of the rebuilding. With 3 H, a form with a ligand on a neighbouring atom may lie lower. With 3 H, 1 H lies under the surface, and no way there was calculated. So that state's energy isn't that of binding on top. With 3 H, 2 of the surface's own O have changed site. That state's energy includes this, on which the methods can differ much. With 3 H, the Hf atom has sunk back towards the slab, which undoes part of the rebuilding. The whole face can rebuild to a lower form. Its own record lists a doubt.", "r²SCAN+rVV10": 2.17, "HSE06-D3(BJ)": 1.82, "rev-vdW-DF2": 1.97, "ωB97M-V": 2.07}]}, {"quantity": "the energy for the atom to leave with its ligands, in eV", "methods_and_checks": ["A model of a step in thermal atomic layer etching. Materials and reagents are varied systematically, so this pair needn't be a known or workable etch. Each value is the energy of its equation's right side less the left, so a large positive one is a very unfavourable step. What isn't in square brackets is a gas. Each gas is the one written molecule, though some would condense or form dimers, as those of Al and Ga do strongly. Plane-wave PAW DFT, with no zero-point terms. Learned potentials proposed the structures, r²SCAN+rVV10 converged them, and any other method is a single point on those. RPBE has no dispersion term, so can put a state that dispersion binds, as it does a large adsorbed molecule, far too high. This sort missed our check against the temperatures at which chlorosilanes and TiCl₄ begin to etch fluoride powders, which tests only an order. Over 17 cases, the energy of an atom's whole removal from one flat face in r²SCAN+rVV10 put 28 of 38 like pairs (74%) in the measured order, where the mark was 75% and chance gives 50%. Those cases rest on seven slabs, and no other ligand or sort of surface was tested. With two or more ligands on the atom, one search alone can miss a far lower form. "], "members": [{"member": "amorphous HfO₂ with 6.7 F per nm²", "note": "[Hf with 3 H] → [vacancy] + HfH₃F. It starts from a rebuilt surface, 0.21 eV below the prepared one in r²SCAN+rVV10, in which the Hf atom has 5 F and 1 O as neighbours. An O and an F beside that atom have traded sites. With 3 H, a form with a ligand on a neighbouring atom may lie lower. Around the vacancy, 1 of the surface's own O has changed site. That state's energy includes this, on which the methods can differ much. The whole face can rebuild to a lower form. Its own record lists a doubt.", "r²SCAN+rVV10": 5.04, "HSE06-D3(BJ)": 4.96, "rev-vdW-DF2": 4.35, "RPBE": 2.94, "ωB97M-V": 5.04}, {"member": "chlorinated monoclinic HfO₂(-111), with 9.2 Cl per nm²", "note": "[Hf with 3 H] → [vacancy] + HfH₃Cl. It starts from a rebuilt surface, 0.76 eV below the prepared one in r²SCAN+rVV10, in which the Hf atom has already come out onto the surface, 3.2 Å from its site, and has 5 Cl and 1 O as neighbours. Some O and Cl have also changed sites. With 3 H, a form with a ligand on a neighbouring atom may lie lower. With 3 H, 3 H lie under the surface, and no way there was calculated. So that state's energy isn't that of binding on top. With 3 H, 1 of the surface's own O has changed site. That state's energy includes this, on which the methods can differ much. With 3 H, the Hf atom has sunk back towards the slab, which undoes part of the rebuilding. Around the vacancy, 1 of the surface's own O has changed site. That state's energy includes this, on which the methods can differ much. Its own record lists a doubt.", "r²SCAN+rVV10": 5.68, "HSE06-D3(BJ)": 5.84, "rev-vdW-DF2": 5.14, "RPBE": 3.56, "ωB97M-V": 5.66}, {"member": "fluorinated monoclinic HfO₂(-111), with 18.3 F per nm²", "note": "[Hf with 3 H] → [vacancy] + HfH₃F. It starts from a rebuilt surface, 1.19 eV below the prepared one in r²SCAN+rVV10, in which the Hf atom has already come out onto the surface, 6.3 Å from its site, and has 6 F as neighbours. An O and an F have also traded sites 8 Å from that atom, which gives 0.2 eV of that gain. With 3 H, a form with a ligand on a neighbouring atom may lie lower. With 3 H, 1 H lies under the surface, and no way there was calculated. So that state's energy isn't that of binding on top. With 3 H, 2 of the surface's own O have changed site. That state's energy includes this, on which the methods can differ much. With 3 H, the Hf atom has sunk back towards the slab, which undoes part of the rebuilding. The whole face can rebuild to a lower form. Its own record lists a doubt.", "r²SCAN+rVV10": 3.51, "HSE06-D3(BJ)": 3.34, "rev-vdW-DF2": 2.81, "RPBE": 0.6, "ωB97M-V": 3.24}], "agreement": {"margin": 0.03, "all methods but RPBE": {"on_each_member's_sign": {"agree": 3, "disagree": 0}, "on_each_pair's_order": {"agree": 3, "disagree": 0}}, "all methods": {"on_each_member's_sign": {"agree": 3, "disagree": 0}, "on_each_pair's_order": {"agree": 3, "disagree": 0}}, "HSE06-D3(BJ) against r²SCAN+rVV10": {"on_each_member's_sign": {"agree": 3, "disagree": 0}, "on_each_pair's_order": {"agree": 3, "disagree": 0}, "mean_difference": -0.03, "mean_absolute_difference_as_percent_of_the_mean_size": 2.9, "mean_absolute_difference_in_changes_between_members_as_percent_of_their_mean_size": 15.2}, "rev-vdW-DF2 against r²SCAN+rVV10": {"on_each_member's_sign": {"agree": 3, "disagree": 0}, "on_each_pair's_order": {"agree": 3, "disagree": 0}, "mean_difference": -0.643, "mean_absolute_difference_as_percent_of_the_mean_size": 13.6, "mean_absolute_difference_in_changes_between_members_as_percent_of_their_mean_size": 7.4}, "ωB97M-V against r²SCAN+rVV10": {"on_each_member's_sign": {"agree": 3, "disagree": 0}, "on_each_pair's_order": {"agree": 3, "disagree": 0}, "mean_difference": -0.0967, "mean_absolute_difference_as_percent_of_the_mean_size": 2.0, "mean_absolute_difference_in_changes_between_members_as_percent_of_their_mean_size": 12.4}, "RPBE against r²SCAN+rVV10": {"on_each_member's_sign": {"agree": 3, "disagree": 0}, "on_each_pair's_order": {"agree": 3, "disagree": 0}, "mean_difference": -2.38, "mean_absolute_difference_as_percent_of_the_mean_size": 50.1, "mean_absolute_difference_in_changes_between_members_as_percent_of_their_mean_size": 37.3}}}, {"quantity": "the energy of the whole removal from this site, in eV", "methods_and_checks": ["A model of a step in thermal atomic layer etching. Materials and reagents are varied systematically, so this pair needn't be a known or workable etch. Each value is the energy of its equation's right side less the left, so a large positive one is a very unfavourable step. What isn't in square brackets is a gas. Each gas is the one written molecule, though some would condense or form dimers, as those of Al and Ga do strongly. Plane-wave PAW DFT, with no zero-point terms. Learned potentials proposed the structures, r²SCAN+rVV10 converged them, and any other method is a single point on those. RPBE has no dispersion term, so can put a state that dispersion binds, as it does a large adsorbed molecule, far too high. This sort missed our check against the temperatures at which chlorosilanes and TiCl₄ begin to etch fluoride powders, which tests only an order. Over 17 cases, the energy of an atom's whole removal from one flat face in r²SCAN+rVV10 put 28 of 38 like pairs (74%) in the measured order, where the mark was 75% and chance gives 50%. Those cases rest on seven slabs, and no other ligand or sort of surface was tested. With two or more ligands on the atom, one search alone can miss a far lower form. "], "members": [{"member": "amorphous HfO₂ with 6.7 F per nm²", "note": "[surface] + 3 H₂ → [vacancy] + HfH₃F + 3 HF. It starts from a rebuilt surface, 0.21 eV below the prepared one in r²SCAN+rVV10, in which the Hf atom has 5 F and 1 O as neighbours. An O and an F beside that atom have traded sites. Around the vacancy, 1 of the surface's own O has changed site. That state's energy includes this, on which the methods can differ much. The whole face can rebuild to a lower form. Its own record lists a doubt.", "r²SCAN+rVV10": 11.52, "HSE06-D3(BJ)": 10.66, "rev-vdW-DF2": 10.46, "RPBE": 8.45, "ωB97M-V": 11.2}, {"member": "chlorinated monoclinic HfO₂(-111), with 9.2 Cl per nm²", "note": "[surface] + 3 H₂ → [vacancy] + HfH₃Cl + 3 HCl. It starts from a rebuilt surface, 0.76 eV below the prepared one in r²SCAN+rVV10, in which the Hf atom has already come out onto the surface, 3.2 Å from its site, and has 5 Cl and 1 O as neighbours. Some O and Cl have also changed sites. Around the vacancy, 1 of the surface's own O has changed site. That state's energy includes this, on which the methods can differ much. Its own record lists a doubt.", "r²SCAN+rVV10": 8.8, "HSE06-D3(BJ)": 8.64, "rev-vdW-DF2": 8.15, "RPBE": 5.92, "ωB97M-V": 8.57}, {"member": "fluorinated monoclinic HfO₂(-111), with 18.3 F per nm²", "note": "[surface] + 3 H₂ → [vacancy] + HfH₃F + 3 HF. It starts from a rebuilt surface, 1.19 eV below the prepared one in r²SCAN+rVV10, in which the Hf atom has already come out onto the surface, 6.3 Å from its site, and has 6 F as neighbours. An O and an F have also traded sites 8 Å from that atom, which gives 0.2 eV of that gain. The whole face can rebuild to a lower form. Its own record lists a doubt.", "r²SCAN+rVV10": 9.77, "HSE06-D3(BJ)": 8.98, "rev-vdW-DF2": 9.01, "RPBE": 7.51, "ωB97M-V": 9.4}], "agreement": {"margin": 0.03, "all methods but RPBE": {"on_each_member's_sign": {"agree": 3, "disagree": 0}, "on_each_pair's_order": {"agree": 3, "disagree": 0}}, "all methods": {"on_each_member's_sign": {"agree": 3, "disagree": 0}, "on_each_pair's_order": {"agree": 3, "disagree": 0}}, "HSE06-D3(BJ) against r²SCAN+rVV10": {"on_each_member's_sign": {"agree": 3, "disagree": 0}, "on_each_pair's_order": {"agree": 3, "disagree": 0}, "mean_difference": -0.603, "mean_absolute_difference_as_percent_of_the_mean_size": 6.0, "mean_absolute_difference_in_changes_between_members_as_percent_of_their_mean_size": 25.7}, "rev-vdW-DF2 against r²SCAN+rVV10": {"on_each_member's_sign": {"agree": 3, "disagree": 0}, "on_each_pair's_order": {"agree": 3, "disagree": 0}, "mean_difference": -0.823, "mean_absolute_difference_as_percent_of_the_mean_size": 8.2, "mean_absolute_difference_in_changes_between_members_as_percent_of_their_mean_size": 15.1}, "ωB97M-V against r²SCAN+rVV10": {"on_each_member's_sign": {"agree": 3, "disagree": 0}, "on_each_pair's_order": {"agree": 3, "disagree": 0}, "mean_difference": -0.307, "mean_absolute_difference_as_percent_of_the_mean_size": 3.1, "mean_absolute_difference_in_changes_between_members_as_percent_of_their_mean_size": 5.1}, "RPBE against r²SCAN+rVV10": {"on_each_member's_sign": {"agree": 3, "disagree": 0}, "on_each_pair's_order": {"agree": 3, "disagree": 0}, "mean_difference": -2.74, "mean_absolute_difference_as_percent_of_the_mean_size": 27.3, "mean_absolute_difference_in_changes_between_members_as_percent_of_their_mean_size": 29.8}}}, {"quantity": "the energy to take up the last ligand from another reagent, in eV", "methods_and_checks": ["A model of a step in thermal atomic layer etching. Materials and reagents are varied systematically, so this pair needn't be a known or workable etch. Each value is the energy of its equation's right side less the left, so a large positive one is a very unfavourable step. What isn't in square brackets is a gas. Each gas is the one written molecule, though some would condense or form dimers, as those of Al and Ga do strongly. Plane-wave PAW DFT, with no zero-point terms. Learned potentials proposed the structures, r²SCAN+rVV10 converged them, and any other method is a single point on those. RPBE has no dispersion term, so can put a state that dispersion binds, as it does a large adsorbed molecule, far too high. This sort missed our check against the temperatures at which chlorosilanes and TiCl₄ begin to etch fluoride powders, which tests only an order. Over 17 cases, the energy of an atom's whole removal from one flat face in r²SCAN+rVV10 put 28 of 38 like pairs (74%) in the measured order, where the mark was 75% and chance gives 50%. Those cases rest on seven slabs, and no other ligand or sort of surface was tested. With two or more ligands on the atom, one search alone can miss a far lower form. "], "members": [{"member": "amorphous HfO₂ with 6.7 F per nm²", "note": "[Hf with 2 H] + SiH₄ → [Hf with 3 H] + SiH₃F. It starts from a rebuilt surface, 0.21 eV below the prepared one in r²SCAN+rVV10, in which the Hf atom has 5 F and 1 O as neighbours. An O and an F beside that atom have traded sites. With 2 H, a form with a ligand on a neighbouring atom may lie lower. With 2 H, 1 H lies under the surface, and no way there was calculated. So that state's energy isn't that of binding on top. With 3 H, a form with a ligand on a neighbouring atom may lie lower. The whole face can rebuild to a lower form. Its own record lists a doubt.", "r²SCAN+rVV10": 0.91, "HSE06-D3(BJ)": 0.81, "rev-vdW-DF2": 0.85, "RPBE": 0.78, "ωB97M-V": 0.88}, {"member": "fluorinated monoclinic HfO₂(-111), with 18.3 F per nm²", "note": "[Hf with 2 H] + SiH₄ → [Hf with 3 H] + SiH₃F. It starts from a rebuilt surface, 1.19 eV below the prepared one in r²SCAN+rVV10, in which the Hf atom has already come out onto the surface, 6.3 Å from its site, and has 6 F as neighbours. An O and an F have also traded sites 8 Å from that atom, which gives 0.2 eV of that gain. With 2 H, a form with a ligand on a neighbouring atom may lie lower. With 2 H, 1 of the surface's own O has changed site. That state's energy includes this, on which the methods can differ much. With 2 H, the Hf atom has sunk back towards the slab, which undoes part of the rebuilding. With 3 H, a form with a ligand on a neighbouring atom may lie lower. With 3 H, 1 H lies under the surface, and no way there was calculated. So that state's energy isn't that of binding on top. With 3 H, 2 of the surface's own O have changed site. That state's energy includes this, on which the methods can differ much. With 3 H, the Hf atom has sunk back towards the slab, which undoes part of the rebuilding. The whole face can rebuild to a lower form. Its own record lists a doubt.", "r²SCAN+rVV10": 1.01, "HSE06-D3(BJ)": 0.82, "rev-vdW-DF2": 0.87, "ωB97M-V": 0.97}]}, {"quantity": "the energy of the whole removal from this site by that reagent, in eV", "methods_and_checks": ["A model of a step in thermal atomic layer etching. Materials and reagents are varied systematically, so this pair needn't be a known or workable etch. Each value is the energy of its equation's right side less the left, so a large positive one is a very unfavourable step. What isn't in square brackets is a gas. Each gas is the one written molecule, though some would condense or form dimers, as those of Al and Ga do strongly. Plane-wave PAW DFT, with no zero-point terms. Learned potentials proposed the structures, r²SCAN+rVV10 converged them, and any other method is a single point on those. RPBE has no dispersion term, so can put a state that dispersion binds, as it does a large adsorbed molecule, far too high. This sort missed our check against the temperatures at which chlorosilanes and TiCl₄ begin to etch fluoride powders, which tests only an order. Over 17 cases, the energy of an atom's whole removal from one flat face in r²SCAN+rVV10 put 28 of 38 like pairs (74%) in the measured order, where the mark was 75% and chance gives 50%. Those cases rest on seven slabs, and no other ligand or sort of surface was tested. With two or more ligands on the atom, one search alone can miss a far lower form. "], "members": [{"member": "amorphous HfO₂ with 6.7 F per nm²", "note": "[surface] + 3 SiH₄ → [vacancy] + HfH₃F + 3 SiH₃F. It starts from a rebuilt surface, 0.21 eV below the prepared one in r²SCAN+rVV10, in which the Hf atom has 5 F and 1 O as neighbours. An O and an F beside that atom have traded sites. Around the vacancy, 1 of the surface's own O has changed site. That state's energy includes this, on which the methods can differ much. The whole face can rebuild to a lower form. Its own record lists a doubt.", "r²SCAN+rVV10": 8.05, "HSE06-D3(BJ)": 7.66, "rev-vdW-DF2": 7.16, "RPBE": 5.53, "ωB97M-V": 7.89}, {"member": "fluorinated monoclinic HfO₂(-111), with 18.3 F per nm²", "note": "[surface] + 3 SiH₄ → [vacancy] + HfH₃F + 3 SiH₃F. It starts from a rebuilt surface, 1.19 eV below the prepared one in r²SCAN+rVV10, in which the Hf atom has already come out onto the surface, 6.3 Å from its site, and has 6 F as neighbours. An O and an F have also traded sites 8 Å from that atom, which gives 0.2 eV of that gain. The whole face can rebuild to a lower form. Its own record lists a doubt.", "r²SCAN+rVV10": 6.3, "HSE06-D3(BJ)": 5.98, "rev-vdW-DF2": 5.71, "RPBE": 4.59, "ωB97M-V": 6.09}], "agreement": {"margin": 0.03, "all methods but RPBE": {"on_each_member's_sign": {"agree": 2, "disagree": 0}, "on_each_pair's_order": {"agree": 1, "disagree": 0}}, "all methods": {"on_each_member's_sign": {"agree": 2, "disagree": 0}, "on_each_pair's_order": {"agree": 1, "disagree": 0}}, "HSE06-D3(BJ) against r²SCAN+rVV10": {"on_each_member's_sign": {"agree": 2, "disagree": 0}, "on_each_pair's_order": {"agree": 1, "disagree": 0}, "mean_difference": -0.355, "mean_absolute_difference_as_percent_of_the_mean_size": 4.9, "mean_absolute_difference_in_changes_between_members_as_percent_of_their_mean_size": 4.0}, "rev-vdW-DF2 against r²SCAN+rVV10": {"on_each_member's_sign": {"agree": 2, "disagree": 0}, "on_each_pair's_order": {"agree": 1, "disagree": 0}, "mean_difference": -0.74, "mean_absolute_difference_as_percent_of_the_mean_size": 10.3, "mean_absolute_difference_in_changes_between_members_as_percent_of_their_mean_size": 17.1}, "ωB97M-V against r²SCAN+rVV10": {"on_each_member's_sign": {"agree": 2, "disagree": 0}, "on_each_pair's_order": {"agree": 1, "disagree": 0}, "mean_difference": -0.185, "mean_absolute_difference_as_percent_of_the_mean_size": 2.6, "mean_absolute_difference_in_changes_between_members_as_percent_of_their_mean_size": 2.9}, "RPBE against r²SCAN+rVV10": {"on_each_member's_sign": {"agree": 2, "disagree": 0}, "on_each_pair's_order": {"agree": 1, "disagree": 0}, "mean_difference": -2.12, "mean_absolute_difference_as_percent_of_the_mean_size": 29.5, "mean_absolute_difference_in_changes_between_members_as_percent_of_their_mean_size": 46.3}}}]}